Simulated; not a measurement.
{"formula": "La2Si3", "space_group": "Cmcm", "property": "Bader charges", "method": {"name": "r²SCAN, with Bader's analysis of the density", "program": "our DFT code", "known_error": "In our tests on over 100 crystals, our DFT code's and VASP's mean charges of an element differed by 0.01 e in the median, and by about 0.3 e at most, in perchlorates, where our DFT code's match a calculation with all the electrons."}, "notes": ["Sites are numbered by element in the order of the structure's list, and are given only where an element's atoms differ by 0.05 e or more.", "A Bader charge is not an oxidation state: in a salt it's usually smaller, and in an alloy it also counts how the atoms share the space.", "Our own script averages the atoms' charges, and gives any maximum of the density on a bond between two like atoms of a non-metal or metalloid to those atoms.", "Electrons between the atoms, as in an electride, count as an atom's unless the density has a maximum there."], "caution": "The crystal's structure or ground state is in some doubt; see the notes after the results.", "structure": {"cell": {"a": 4.542, "b": 25.269, "c": 4.053}, "sites": [["La", "4c", 0, 0.0682, 0.25], ["La", "4c", 0, 0.7985, 0.25], ["Si", "4c", 0, 0.3829, 0.25], ["Si", "4c", 0, 0.4764, 0.25], ["Si", "4c", 0, 0.6709, 0.25]], "relaxed_in": "r²SCAN", "starting_structure": "a calculated one from the Alexandria database"}, "values": {"mean_charges_e": {"La": 1.3, "Si": -0.87}, "charges_of_unlike_sites_e": {"La1": 1.38, "La2": 1.22, "Si1": -0.8, "Si2": -0.76, "Si3": -1.04}, "mean_basin_volumes_Å3": {"La": 23.9, "Si": 22.8}}, "ground_state": {"method": "r²SCAN", "program": "our DFT code", "energy_above_hull_meV_per_atom": 20, "magnetic_order": "ferromagnetic", "kind_of_order_is_decided_in_this_method": false}, "notes_on_the_results": {"notes": ["The remaining notes are on the crystal's structure and ground state.", "Learned potentials relaxed some other structures of this formula and put them higher, and DFT didn't calculate them, so one may still be lower.", "The magnetic order is undecided, since the lowest states are too close to rank with confidence. DFT often gives a metal weak moments that the real one lacks, so this one's may not be real."]}, "run_times": {"this_property": ["Our DFT code, r²SCAN single point with Bader charges (10 atoms, 384 k-points, spin-polarised): 42 s on 16 vCPUs (AMD EPYC)."]}}